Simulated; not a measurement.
{"formula": "Mo", "space_group": "Im-3m", "property": "sound speeds, the Debye temperature, and rough estimates of the thermal conductivity", "method": {"name": "Christoffel's equation for sound, starting from the crystal as relaxed in MS2", "program": "VASP 6.6.1", "run_in": "MS2", "by_quantity": ["Debye temperature, longitudinal speed of sound, transverse speed of sound: MS2, from the elastic constants"], "in_general": "The elastic constants, from strained cells in the ground state's own method, give the speeds and the Debye temperature. Cahill's model gives the conductivity of a glass, and Slack's formula a rough one for the crystal, with no scattering calculated and the anharmonicity guessed from Poisson's ratio. In our test on 51 measured crystals, with r²SCAN's elastic constants, Slack's was typically off by a factor of 2.6, either way. The ground state's own program gives the stresses. Our own scripts fit the elastic constants to them, and apply the published formulas."}, "values": {"longitudinal_sound_speed_of_a_polycrystal_in_km/s": 6.65, "shear_sound_speed_of_a_polycrystal_in_km/s": 3.58, "Debye_mean_of_the_sound_speeds_in_km/s": 3.98, "highest_sound_speed_in_any_direction_in_km/s": 6.98, "lowest_sound_speed_in_any_direction_in_km/s": 3.31, "acoustic_impedance_of_a_polycrystal_in_MRayl": 68.4, "Debye_temperature_from_the_elastic_constants_in_K": 475, "least_lattice_thermal_conductivity_at_300_K_by_Cahill's_model_in_W/(m_K)": 1.04, "lattice_thermal_conductivity_at_300_K_by_Slack's_formula_in_W/(m_K)": null}, "structure": {"cell": {"a": 3.141}, "sites": [["Mo", "2a", 0, 0, 0]], "relaxed_in": "MS2", "starting_structure": "a measured one from the Crystallography Open Database"}, "notes_on_the_results": {"notes": ["Sound, from the elastic constants by VASP's MS2: in a polycrystal 6.65 km/s lengthwise and 3.58 in shear, from a bulk modulus of 279 GPa, a shear modulus of 132 GPa and a density of 10.28 g/cm³. Its acoustic impedance is 68.4 MRayl.", "The three waves' speeds in km/s are 6.98, 3.31 and 3.31 along a. Over all directions they range from 3.31 to 6.98.", "Debye temperature: 475 K, from a mean speed of 3.98 km/s, which is over the single crystal's directions and weights the slowest waves most.", "Cahill's model gives 1.04 W/(m K) at 300 K for the conductivity that its lattice would have as a glass, which is roughly the least that it could have.", "In MS2 it is a metal, whose electrons carry and scatter heat, so Slack's estimate is left out."]}, "run_times": {"this_calculation": ["The learned potential PET-OMat, finite-difference Hessian to precondition DFT's relaxation, 2 runs (1 atom): 1 s each on 4 vCPUs (AMD EPYC).", "VASP, MS2 relaxation in a fixed cell for the elastic constants, 2 runs (1 atom, 30×30×30 k-mesh, 1 step): 2.5 to 2.8 min each on 16 vCPUs.", "Together these used 85 vCPU-minutes."]}}